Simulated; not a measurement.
{"formula": "Ca3RhIn3Sn2", "space_group": "P-62m", "property": "electric field gradients and quadrupole couplings", "method": {"name": "r²SCAN", "program": "dft", "known_error": "In our tests on 74 crystals, 83 quadrupole couplings of various elements lay typically 10% from the measured ones, and within 25% four times in five, though small ones can be far off."}, "notes": ["The gradients are for atoms at rest. Vzz is the tensor's principal value of largest size. A coupling is the size of eQVzz/h, for the isotope's tabulated quadrupole moment Q (Stone, IAEA, INDC(NDS)-0833, 2021).", "Spin–orbit coupling is left out, which can move the gradients at and beside In and Sn. In our tests it moved some heavy elements' by next to nothing, and Bi's in Bi₂Se₃ by over half."], "caution": "Some of these results are doubtful; see the notes after them.", "values": {"sites": {"Ca": {"Vzz_1e21_V_per_m2": 0.65, "asymmetry": 0.73, "isotope": "43Ca", "quadrupole_coupling_size_MHz": 0.641, "highest_NQR_line_MHz": 0.129}, "Rh": {"Vzz_1e21_V_per_m2": 2.64, "asymmetry": 0.0}, "In": {"Vzz_1e21_V_per_m2": -9.35, "asymmetry": 0.19, "Vzz_axis": "along c", "isotope": "115In", "quadrupole_coupling_size_MHz": 175, "highest_NQR_line_MHz": 29.0}, "Sn": {"Vzz_1e21_V_per_m2": -22.0, "asymmetry": 0.0}}}, "structure": {"cell": {"a": 7.595, "c": 4.517}, "sites": [["Ca", "3f", 0.4003, 0, 0], ["Rh", "1a", 0, 0, 0], ["In", "3g", 0.7677, 0, 0.5], ["Sn", "2d", "1/3", "2/3", 0.5]], "relaxed_in": "r²SCAN", "starting_structure": "a calculated one from the Alexandria database"}, "ground_state": {"method": "r²SCAN", "program": "dft", "energy_above_hull_meV_per_atom": 30, "magnetic_order": "none"}, "notes_on_the_results": {"notes": ["By Löwdin's projections, In's p orbital along the axis of Vzz holds 0.86 electrons, and the two across it 0.67 each on average. These counts move charge from anions to cations, so they compare only between sites with like neighbours, and to about 0.03 electron. In our tests an imbalance of under 0.2 electron followed the gradient poorly.", "At Ca, Rh and Sn, a coarser mesh of k-points may change the gradient by up to a quarter, or by 0.04 × 10²¹ V/m² where it is small."]}, "run_times": {"this_property": ["r²SCAN single point with electric field gradients (9 atoms, 2,178 k-points): 20 s on 16 vCPUs (AMD EPYC).", "r²SCAN single point with electric field gradients (9 atoms, 1,134 k-points): 40 s on 4 vCPUs (AMD EPYC).", "r²SCAN single point (9 atoms, 539 k-points): 26 s on 4 vCPUs (AMD EPYC).", "Together these used 9.7 vCPU-minutes."]}}